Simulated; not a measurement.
{"formula": "Sc2O2S", "space_group": "P6_3/mmc", "property": "Seebeck coefficient against doping and temperature", "of": {"carriers": "holes"}, "method": {"name": "Boltzmann equation at a constant relaxation time, on r²SCAN's bands with spin–orbit coupling", "program": "The DFT code and BoltzTraP2 26.3.1", "known_error": "In our only tests with gaps over 1 eV in r²SCAN, on three oxides and TiCoSb, whose gaps reach 2.2 eV, it fell short of all 14 measured coefficients, typically by a third. Our checks add no k-points between the lines that a note describes, so a value can occasionally be off by several times what they show, above all where many bands cross near an edge, as in a supercell."}, "notes": ["Each mass is that of one parabolic band with as many holes and the same conductivity or Seebeck coefficient.", "While one sign of carrier conducts, the coefficient depends on how the relaxation time changes with energy, and not on its length. The second set of values has scattering in proportion to the density of states, which in doped crystals missed measurements by more, nearly always falling short, and sometimes had the wrong sign.", "The highest power factor is sought among the dopings of 10¹⁷ to 10²¹ per cm³ that give the coefficient the carriers' own sign, and leave the Fermi level within 0.5 eV of the gap.", "Doping only moves the Fermi level in the static crystal's bands, which is crude at 10²¹ per cm³. Phonon drag and polarons are left out, and whether the crystal can be so doped or so heated isn't calculated.", "The remaining notes are on the crystal's structure and ground state.", "The gap in r²SCAN is typically 20 to 30% too narrow, by our tests."], "caution": "Some of these results are doubtful; see the notes after them.", "values": {"net_doping_per_cm3": [1e+18, 1e+19, 1e+20, 1e+21], "seebeck_coefficient_microvolt_per_K": {"300 K": [569, 374, 198, 64], "600 K": [677, 480, 286, 108], "900 K": [724, 526, 329, 138]}, "seebeck_coefficient_with_scattering_by_density_of_states_microvolt_per_K": {"300 K": [484, 290, 126, 56], "600 K": [612, 415, 230, 91], "900 K": [678, 480, 288, 117]}, "seebeck_coefficient_by_axis_microvolt_per_K": {"a": {"300 K": [572, 376, 200, 65], "600 K": [679, 481, 287, 108], "900 K": [725, 527, 330, 139]}, "c": {"300 K": [530, 333, 152, 44], "600 K": [628, 430, 238, 84], "900 K": [684, 486, 291, 120]}}, "conductivity_over_relaxation_time_1e18_per_ohm_m_s": {"300 K": [0.026, 0.26, 2.6, 26], "600 K": [0.026, 0.26, 2.6, 26], "900 K": [0.025, 0.25, 2.5, 25]}, "conductivity_over_relaxation_time_by_axis_1e18_per_ohm_m_s": {"a": {"300 K": [0.037, 0.37, 3.7, 38], "600 K": [0.037, 0.37, 3.7, 37], "900 K": [0.037, 0.37, 3.7, 36]}, "c": {"300 K": [0.0044, 0.043, 0.37, 1.9], "600 K": [0.0029, 0.029, 0.27, 1.8], "900 K": [0.0023, 0.023, 0.22, 1.7]}}, "fermi_level_below_the_valence_band_top_eV": {"300 K": [-0.1, -0.04, 0.04, 0.18], "600 K": [-0.26, -0.14, -0.02, 0.17], "900 K": [-0.45, -0.27, -0.08, 0.15]}, "conductivity_mass_in_electron_masses": {"300 K": [1.1, 1.1, 1.1, 1.1], "600 K": [1.1, 1.1, 1.1, 1.1], "900 K": [1.1, 1.1, 1.1, 1.1]}, "seebeck_mass_in_electron_masses": {"300 K": [1.8, 1.8, 2.0, 2.2], "600 K": [2.1, 2.1, 2.1, 2.0], "900 K": [2.0, 2.0, 2.0, 1.8]}, "highest_power_factor_over_relaxation_time_1e10_W_per_m_K2_s": {"300 K": 13, "600 K": 33, "900 K": 49}, "doping_at_that_power_factor_per_cm3": {"300 K": 4e+20, "600 K": 6e+20, "900 K": 7e+20}, "seebeck_coefficient_at_that_power_factor_microvolt_per_K": {"300 K": 108, "600 K": 150, "900 K": 163}, "gap_of_these_bands_eV": 2.33}, "structure": {"cell": {"a": 3.528, "c": 12.543}, "sites": [["Sc", "4f", "1/3", "2/3", 0.1065], ["O", "4f", "1/3", "2/3", 0.5652], ["S", "2b", 0, 0, 0.25]], "relaxed_in": "r²SCAN", "starting_structure": "a measured one from the Crystallography Open Database"}, "ground_state": {"method": "r²SCAN", "program": "dft", "energy_above_hull_meV_per_atom": 0, "magnetic_order": "none"}, "notes_on_the_results": {"notes": ["The bands have a gap of 2.33 eV, against a gap of 2.36 eV without spin–orbit coupling.", "The sums count the calculated bands' states within 1.2 eV of the band edges, with BoltzTraP2's limit on the Fermi function's argument (fd._FD_XMAX) set to 60. For the second set, our script finds the mean squared velocity at each energy in bins of 0.005 meV, on up to eight randomly shifted k-meshes.", "BoltzTraP2 interpolated the bands from 174 k-points that symmetry leaves distinct, and misses further points near the edges by about 1 meV. The crystal's lattice planes lie up to 12.5 Å apart, so each k-point near a band edge was put on a line of 12 across the zone, at right angles to those planes. As a check, the sums were repeated with lines of half as many, and with a Fourier series that is smoother from one line to the next, each time with other random shifts. That changes the given tables of Seebeck coefficients and conductivities by 5% or less, with a coefficient's size taken as at least 86 μV/K and at most 500.", "The values without an axis are for grains of all orientations side by side. It can conduct under 5% as well along c as it does at best, so the coefficient there is of little use."]}, "run_times": {"this_property": ["r²SCAN+SOC single point with band energies, 2 runs (10 atoms, 98 k-points): 12 s (bands at 32 k-points) and 14 s (bands at 74 k-points) on 16 vCPUs (AMD EPYC).", "r²SCAN+SOC single point with band energies, 2 runs (10 atoms, 98 k-points): 13 s (bands at 13 k-points) and 92 s (bands at 101 k-points) on 4 vCPUs.", "BoltzTraP2, band interpolation and Boltzmann transport, 3 runs (10 atoms, 12 bands): from 22 s (174 irreducible k-points) to 23 s (120 irreducible k-points) on 4 vCPUs (Intel Xeon), summing to 68 s.", "Together these used 18 vCPU-minutes."]}}